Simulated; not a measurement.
{"formula": "Cu5Au2Al2", "space_group": "C2/m", "property": "orbital make-up of the electronic states", "method": {"name": "r²SCAN, with Löwdin's projections of the states", "program": "our DFT code", "known_error": "In our tests on 61 crystals, our DFT code and VASP agreed within 0.05 eV on a centre and 1 point on a share nine times in ten, but another choice of orbitals often changes a share by 10 to 60% of itself, and typically moves a centre by 0.1 eV, or by 0.3 for an early metal's d and 0.7 for a metal's p."}, "notes": ["Our DFT code projects the states on free atoms' orbitals, made orthogonal by Löwdin's method, and our own script averages over energy, so counts and shares are approximate.", "A shell's centre is the mean energy of the middle 80% of its filled states, over all its element's atoms, and its marks are the means around their 10% and 90% points. Its count includes its share of the bonds, so a formally empty shell has one too.", "Energies are from the Fermi level, and states are counted down to −12 eV, or −17 for Al 3p. A shell may have gaps between its marks, so its centre is a mean and needn't be a level. Weight in a distant band can pull a mark far out, and the centre too.", "Densities of states are of both spins, and are converged to about 5%, except beside narrow peaks and in dips. Those at the Fermi level are averaged over about 0.1 eV, so beside a steep edge they take in its tail.", "These states are calculated without spin–orbit coupling, which would split Au 5d."], "caution": "Some of these results are doubtful; see the notes after them.", "values": {"filled_shells": {"Cu 3d": {"electrons_per_atom": 9.8, "centre_eV": -3.22, "lower_mark_eV": -4.8, "upper_mark_eV": -2.2}, "Au 5d": {"electrons_per_atom": 9.6, "centre_eV": -5.39, "lower_mark_eV": -6.7, "upper_mark_eV": -2.8}, "Al 3p": {"electrons_per_atom": 2.7, "centre_eV": -4.06, "lower_mark_eV": -7.6, "upper_mark_eV": -0.6}}, "states_at_the_fermi_level_per_eV_per_atom": 0.28, "mean_states_per_eV_per_atom_in_ranges_from_the_fermi_level": {"−1.5 to 0 eV": 0.34, "−0.3 to 0 eV": 0.3, "0 to 0.3 eV": 0.28, "0 to 1.5 eV": 0.24}, "shares_at_the_fermi_level_percent": {"Al 3p": 34, "Cu 3d": 18, "Au 5d": 7, "the rest": 41}, "states_at_the_fermi_level_per_eV_per_atom_of_its_element": {"Cu 3d": 0.09, "Au 5d": 0.093, "Al 3p": 0.44}}, "structure": {"cell": {"a": 8.643, "b": 4.128, "c": 7.211, "beta": 105.19}, "sites": [["Cu", "2a", 0, 0, 0], ["Cu", "4i", 0.2348, 0, 0.3973], ["Cu", "4i", 0.3058, 0, 0.071], ["Au", "4i", 0.0942, 0, 0.69], ["Al", "4i", 0.4083, 0, 0.7638]], "relaxed_in": "r²SCAN", "starting_structure": "a calculated one from the Alexandria database"}, "ground_state": {"method": "r²SCAN", "program": "our DFT code", "energy_above_hull_meV_per_atom": 76, "magnetic_order": "none"}, "notes_on_the_results": {"notes": ["Within 1.5 eV of the Fermi level the density of states, per eV and atom and averaged over about 0.1 eV, is highest (0.42) at the lower end of that range. Within 1.5 eV of the Fermi level it is lowest (0.20) at +1.45 eV.", "The rest of the states lies in shells that aren't named, such as most elements' outer s, or in no orbital, as between the atoms. At the Fermi level it is so large that the named shells are a poor description. Most metals' empty p shells aren't projected on, so their neighbours' counts and shares take in part of that weight."]}, "run_times": {"this_property": ["Our DFT code, r²SCAN single point with density of states (9 atoms, 500 k-points, 3,240-point k-mesh for the density of states): 64 s on 16 vCPUs (Intel Xeon)."]}}